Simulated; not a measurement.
{"formula": "Ba5Cd2Sb4O2", "space_group": "C2/m", "property": "surface energy and band edges", "of": {"face": "(0 1 0)", "termination": "Ba5Cd2Sb4O2, with Ba5Cd2Sb4O2 at 2.47 Å beneath it as cut"}, "method": {"name": "r²SCAN+rVV10 on a slab, with HSE06 for the band edges that are marked so", "program": "dft", "known_error": "In our tests on ten faces, ionisation energies were on average 0.4 eV off in HSE06 and 0.8 in r²SCAN, and up to 1.1 and 1.7 too low (MgO), and seven faces' affinities 0.3 and 0.4 eV off on average, and up to 0.9 and 1.2; the surface energy is untested."}, "notes": ["The cut breaks 12.9 Ba–Sb (3.45 to 3.76 Å), 2.6 Ba–O (2.65 Å) and 2.6 Cd–Sb (2.95 Å) bonds per nm², for the two new faces together.", "The slab is bare and stoichiometric. A learned potential (PET-OMat) chose its cut and starting positions, from which r²SCAN+rVV10 relaxed it, with its middle held. A reconstruction may have been missed.", "The values leave out spin–orbit coupling."], "caution": "The crystal's structure or ground state is in some doubt; see the notes after the results.", "values": {"surface_energy_J_per_m2": 0.72, "ionisation_energy_eV": 3.15, "electron_affinity_eV": 3.0, "ionisation_energy_hse06_eV": 3.25, "electron_affinity_hse06_eV": 2.85, "gap_at_face_eV": 0.14, "tensile_surface_stress_averaged_over_directions_N_per_m": 0.5, "outer_atoms_move_out_from_slab_middle_A": {"Ba": {"least": -0.13, "greatest": 0.17}, "Cd": -0.09, "Sb": {"least": 0.06, "greatest": 0.17}, "O": -0.26}}, "structure": {"cell": {"a": 17.197, "b": 4.945, "c": 12.218, "beta": 132.47}, "sites": [["Ba", "2a", 0, 0, 0], ["Ba", "4i", 0.0268, 0, 0.7043], ["Ba", "4i", 0.3021, 0, 0.6507], ["Cd", "4i", 0.2612, 0, 0.1239], ["Sb", "4i", 0.3649, 0, 0.0097], ["Sb", "4i", 0.3926, 0, 0.4348], ["O", "4i", 0.126, 0, 0.3062]], "relaxed_in": "r²SCAN+rVV10", "starting_structure": "a measured one from the Crystallography Open Database", "slab": {"atoms": 104, "thickness_A": 19.8, "surface_cell": {"a": 12.22, "b": 12.7, "gamma": 87.3}}}, "ground_state": {"method": "r²SCAN+rVV10", "program": "dft", "energy_above_hull_meV_per_atom": 0, "magnetic_order": "none"}, "notes_on_the_results": {"notes": ["The remaining notes are on the crystal's structure and ground state.", "In r²SCAN+rVV10, a gap as narrow as this crystal's is often half the real one, or less."]}, "run_times": {"this_property": ["The learned potential PET-OMat, first guess at the structure, which DFT may not use (13 atoms): 8 s on 4 vCPUs (AMD EPYC).", "The learned potential PET-OMat, screening and relaxations of candidate slabs, 3 runs (at most 128 atoms): from 56 s (1 face) to 5.9 min (15 faces) on 16 vCPUs, summing to 8.3 min.", "r²SCAN+rVV10 single point, 17 runs: from 15 s (13 atoms, 144 k-points) to 9.9 min (78 atoms, 36 k-points, cell with vacuum) on 16 vCPUs, summing to 38 min.", "r²SCAN+rVV10 single point, 2 runs: 20 s (13 atoms, 72 k-points) and 59 s (26 atoms, 8 k-points, cell with vacuum) on 4 vCPUs (AMD EPYC).", "r²SCAN+rVV10 relaxation in a fixed cell, 7 runs (cell with vacuum): from 52 s (26 atoms, 15 k-points, 6 steps) to 8.0 min (78 atoms, 16 k-points, 8 steps) on 16 vCPUs (AMD EPYC), summing to 18 min.", "r²SCAN+rVV10 single point with band energies, 2 runs (cell with vacuum): 1.8 min (39 atoms, 36 k-points, bands at 26 k-points) and 5.1 min (104 atoms, 9 k-points, bands at 14 k-points) on 16 vCPUs (AMD EPYC).", "r²SCAN+rVV10 single point with band energies (13 atoms, 60 k-points, bands at 1 k-point): 13 s on 4 vCPUs (AMD EPYC).", "HSE06 single point with band energies (13 atoms, 60 k-points, bands at 1 k-point): 26 s on 32 vCPUs (AMD EPYC).", "HSE06 single point with band energies (13 atoms, 60 k-points, bands at 5 k-points): 32 s on 32 vCPUs (AMD EPYC).", "HSE06 single point, 2 runs (cell with vacuum): 97 s (26 atoms, 8 k-points) and 5.0 min (65 atoms, 4 k-points) on 16 vCPUs (AMD EPYC).", "Together these used 21 vCPU-hours.", "These runs were for 4 cuts of its faces together."]}}